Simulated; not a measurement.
{"formula": "MoCoGe", "space_group": "Pnma", "property": "magnetic ordering temperature, exchange couplings and magnons", "method": {"name": "r²SCAN linear response, with a classical Monte Carlo", "program": "The DFT code and UppASD 6.0.2"}, "notes": ["The spins are turned slightly, with all the electrons free to relax, and the energy is mapped on E = −Σ J e·e over pairs of unit vectors, so a positive J favours parallel spins.", "The model leaves out anisotropy, which can hold a collinear order against a small gain.", "The Curie–Weiss temperature is much rougher than an ordering temperature, and can have the wrong sign where couplings compete.", "A coupling's neighbours are the number of such pairs that an atom of its first site has, on average.", "The remaining notes are on the crystal's structure and ground state.", "r²SCAN puts the magnetic metals Cr, Fe and Co too low in energy beside many of their compounds, so one that has been made can seem unstable, most of all where that element is among its competing phases.", "r²SCAN can give a metal moments that are too large, or that the real one lacks, and can choose the wrong order."], "caution": "Some of these results are doubtful; see the notes after them.", "structure": {"cell": {"a": 6.054, "b": 3.771, "c": 6.978}, "sites": [["Mo", "4c", 0.0218, 0.25, 0.1849], ["Co", "4c", 0.1439, 0.25, 0.561], ["Ge", "4c", 0.2653, 0.25, 0.8819]], "relaxed_in": "r²SCAN", "starting_structure": "a calculated one from the Open Quantum Materials Database"}, "values": {"curie_temperature_K": null, "mean_field_temperature_K": null, "curie_weiss_temperature_K": 113, "model_keeps_the_order": false, "magnon_bandwidth_meV": null, "mean_spins_with_what_they_induce_μB": {"Co": 1.02}, "chief_couplings": [{"pair": "Co–Co", "distance_Å": 2.7, "neighbours": 2, "J_meV": 9.4}, {"pair": "Co–Co", "distance_Å": 3.77, "neighbours": 2, "J_meV": 1.2}, {"pair": "Co–Co", "distance_Å": 4.02, "neighbours": 2, "J_meV": 2.7}, {"pair": "Co–Co", "distance_Å": 4.17, "neighbours": 4, "J_meV": 0.5}, {"pair": "Co–Co", "distance_Å": 5.51, "neighbours": 4, "J_meV": -0.8}, {"pair": "Co–Co", "distance_Å": 6.64, "neighbours": 2, "J_meV": -2.1}, {"pair": "Co–Co", "distance_Å": 6.77, "neighbours": 4, "J_meV": 1.2}]}, "ground_state": {"method": "r²SCAN", "program": "dft", "energy_above_hull_meV_per_atom": 50, "magnetic_order": "ferromagnetic"}, "notes_on_the_results": {"notes": ["In this calculation it is a metal. The moment on Mo (0.31 μB) counts as induced, and not as a spin. Induced moments are by Hirshfeld's partitioning.", "All of one atom's couplings add up to: Co +29.3 meV. The model fades them out between 12 and 24 Å, and each sum is of the faded ones, though the chief couplings are given whole.", "Cooled in UppASD, the model ends in a spiral with a period of about 28 Å, 3.0 meV per spin below this order. That gain is 16.8% of the cooled state's energy. In that state the Co–Co pairs at 6.64 Å that are parallel in this order have a mean cosine of −0.19, and the Co–Co pairs at 10.09 Å that are parallel in this order have a mean cosine of −0.51.", "In a classical Monte Carlo (UppASD) the cooled state orders at 98 K, against 136 K in mean field. Since that state isn't the collinear order that was calculated, neither of its temperatures is given as a value. Couplings from small turns may not hold so far from the calculated order, so they suggest only that turning some spins would lower it. Moments this small change their size as they turn, which the model leaves out, so the temperatures may be wrong by a factor of two or more.", "The response is on a k-mesh of 624 points, with a smearing of 0.1 eV.", "A metal's distant couplings converge slowly. In our test on 142 metals of up to 16 atoms, by the force theorem, a k-mesh 1.5 times as fine, with the couplings faded out by 36 Å, changed the mean-field temperature by a median 1%. It changed those stiffnesses and magnon speeds that we would give as values by a median 3%, and one in ten by over 14%, and it reversed the order's stability against small turns in 9 of the metals."]}, "run_times": {"this_property": ["r²SCAN single point (12 atoms, 90 k-points, spin-polarised, light settings): 17 s on 4 vCPUs (AMD EPYC).", "r²SCAN single point with exchange couplings (12 atoms, 624 k-points, spin-polarised): 20 min on 16 vCPUs (Intel Xeon).", "UppASD, classical Heisenberg Monte Carlo temperature scan with the model's ground state (4 spins and 2,880 couplings per cell, supercells of some thousands of spins): 7.5 min on 4 vCPUs (AMD EPYC).", "Together these used 5.9 vCPU-hours."]}}